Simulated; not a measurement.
{"formula": "Ti3RhPd2", "space_group": "Pmmm", "property": "plasma frequency and Fermi velocity", "method": {"name": "r²SCAN", "program": "The DFT code and BoltzTraP2 26.3.1", "known_error": "In our tests on 28 metals, its plasma frequencies missed the measured ones by 13% in the median and were mostly too high, most of all in the magnets Fe and FeSn, at 1.7 and 2.6 times the measured."}, "notes": ["These are the figures of the magnetic order that is given, and can change much with that order."], "caution": "Some of these results are doubtful; see the notes after them.", "values": {"plasma_frequency_eV": null, "rms_fermi_velocity_1e5_m_per_s": null, "resistivity_times_mean_free_path_1e-16_ohm_m2": null}, "structure": {"cell": {"a": 2.883, "b": 3.688, "c": 8.584}, "sites": [["Ti", "1a", 0, 0, 0], ["Ti", "2q", 0, 0, 0.3427], ["Rh", "1h", 0.5, 0.5, 0.5], ["Pd", "2t", 0.5, 0.5, 0.1662]], "relaxed_in": "r²SCAN", "starting_structure": "a calculated one from the Alexandria database"}, "ground_state": {"method": "r²SCAN", "program": "dft", "energy_above_hull_meV_per_atom": 53, "magnetic_order": "antiferromagnetic", "kind_of_order_is_decided_in_this_method": false}, "notes_on_the_results": {"notes": ["The sums over the Fermi surface are at 300 K, without spin–orbit coupling. The plasma frequency is Drude's, unscreened. All electrons are taken to have one mean free path λ, which isn't calculated. Correlations that make electrons heavier are left out. The figures below failed a check, so they are only a guide, and aren't given as values.", "The plasma frequency is 4.47 eV along a, 4.16 along b and 3.67 along c, with a root mean square of 4.11. The root-mean-square velocity is 3.41 × 10⁵ m/s. On their own k-mesh, these sums have 0.85 states per eV and atom at the Fermi level.", "The resistivity times λ is 8.78 × 10⁻¹⁶ Ω m² along a, 10.5 along b and 15.0 along c, with a harmonic mean of 10.9.", "These figures aren't quite converged: between the two densest k-meshes that were used, the lowest, the middle and the highest plasma frequency differ by 0.06, 0.30 and 0.10 eV, and their root mean square by 4%.", "These figures fail our check of the slopes at some points, where the interpolated ones are about 6% too shallow.", "The remaining notes are on the crystal's structure and ground state.", "The crystal's relaxation began in space group P4/mmm with 6 atoms in the primitive cell, and didn't keep that symmetry.", "The magnetic order is undecided, since a start with parallel spins from this structure ends lower. Only some starts reach its moments, and DFT often gives such a metal moments that the real one lacks, so this one's may not be real.", "Against the structure on which the magnetic orders were first compared, the lowest one's relaxation strains the crystal by up to 13.0%.", "Relaxed from the crystal's structure, a start with parallel spins ends as low or lower, so the magnetic order is in doubt."]}, "run_times": {"this_property": ["r²SCAN single point with band energies, 43 runs (12 atoms, 512 k-points, spin-polarised): from 27 s (bands at 87 k-points) to 69 s (bands at 320 k-points) on 16 vCPUs (AMD EPYC), summing to 32 min.", "BoltzTraP2, band interpolation and Boltzmann transport, 4 runs (12 atoms): from 5 s (28 bands, 212 irreducible k-points) to 23 s (30 bands, 1,302 irreducible k-points) on 4 vCPUs (AMD EPYC), summing to 46 s.", "BoltzTraP2, band interpolation and Boltzmann transport, 2 runs (12 atoms, 30 bands): 52 s (3,496 irreducible k-points) and 6.2 min (9,568 irreducible k-points) on 32 vCPUs.", "Together these used 12 vCPU-hours."]}}